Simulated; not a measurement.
{"formula": "Cs3NaCd2F9", "space_group": "P-3m1", "property": "magnetic ordering temperature, exchange couplings and magnons", "method": {"name": "r²SCAN linear response, with a classical Monte Carlo", "program": "The DFT code and UppASD 6.0.2"}, "notes": ["These values belong to the calculated collinear order, which may well not be the real one, and another order would have others.", "The spins are turned slightly, with all the electrons free to relax, and the energy is mapped on E = −Σ J e·e over pairs of unit vectors, so a positive J favours parallel spins.", "The Curie–Weiss temperature is much rougher than an ordering temperature, and can have the wrong sign where couplings compete.", "A coupling's neighbours are the number of such pairs that an atom of its first site has, on average.", "An element's sites are numbered as they come in the structure.", "The remaining notes are on the crystal's structure and ground state.", "Without a U, r²SCAN can turn an insulating oxide or halide with moments into a metal.", "r²SCAN can give a metal moments that are too large, or that the real one lacks, and can choose the wrong order."], "caution": "Some of these results are doubtful; see the notes after them.", "structure": {"cell": {"a": 6.296, "c": 7.741}, "sites": [["Cs", "1a", 0, 0, 0], ["Cs", "2d", "1/3", "2/3", 0.3452], ["Na", "1b", 0, 0, 0.5], ["Cd", "2d", "1/3", "2/3", 0.835], ["F", "3e", 0.5, 0, 0], ["F", "6i", 0.1704, 0.8296, 0.6778]], "relaxed_in": "r²SCAN", "starting_structure": "a calculated one from the Alexandria database"}, "values": {"curie_temperature_K": 85, "mean_field_temperature_K": 194, "curie_weiss_temperature_K": 192, "model_keeps_the_order": true, "magnon_bandwidth_meV": 1480, "spin_wave_stiffness_meV_Å2": 458, "exchange_stiffness_pJ_per_m": 0.69, "mean_spins_with_what_they_induce_μB": {"Cd": 0.16, "F1": 0.08, "F2": 0.07}, "chief_couplings": [{"pair": "Cd–F2", "distance_Å": 2.15, "neighbours": 3, "J_meV": 12.1}, {"pair": "Cd–F2", "distance_Å": 6.6, "neighbours": 3, "J_meV": 1.8}, {"pair": "Cd–F1", "distance_Å": 2.22, "neighbours": 3, "J_meV": 11.2}, {"pair": "F1–F2", "distance_Å": 3.07, "neighbours": 4, "J_meV": 0.6}, {"pair": "F1–F2", "distance_Å": 4.37, "neighbours": 2, "J_meV": 7.0}, {"pair": "F2–F2", "distance_Å": 3.08, "neighbours": 2, "J_meV": 0.7}, {"pair": "F2–F2", "distance_Å": 3.22, "neighbours": 2, "J_meV": 0.7}, {"pair": "F2–F2", "distance_Å": 3.32, "neighbours": 2, "J_meV": 0.22}, {"pair": "F1–F1", "distance_Å": 3.15, "neighbours": 4, "J_meV": 0.49}, {"pair": "Cd–Cd", "distance_Å": 4.44, "neighbours": 3, "J_meV": 3.6}]}, "ground_state": {"method": "r²SCAN", "program": "dft", "energy_above_hull_meV_per_atom": 2, "magnetic_order": "ferromagnetic", "kind_of_order_is_decided_in_this_method": false}, "notes_on_the_results": {"notes": ["No d or f shell in it has a moment of over 0.25 μB, so the model takes the atoms with the largest moments for its spins. Such moments needn't act as rigid spins, so its temperatures may be far off.", "An oxide or a halide without a gap is often a false metal, whose couplings can be far from the real crystal's.", "In this calculation it is a metal.", "All of one atom's couplings add up to: Cd +87.8, F1 +40.9, F2 +27.3 meV. The model fades them out between 12 and 24 Å, and each sum is of the faded ones, though the chief couplings are given whole.", "In the model this order is stable against every small turn, so no spiral, canting or other order lies lower.", "Moments this small change their size as they turn, which the model leaves out, so the temperatures may be wrong by a factor of two or more.", "The magnons are from linear spin-wave theory without anisotropy. Their stiffness is the geometric mean of three principal values that run from 140 to 830 meV Å². The higher magnons would be broadened by the electrons' spin flips. The model holds these small moments at a fixed size, so its magnons may be far off.", "The response is on a k-mesh of 448 points, with a smearing of 0.1 eV.", "A metal's distant couplings converge slowly. In our test on 142 metals of up to 16 atoms, by the force theorem, a k-mesh 1.5 times as fine, with the couplings faded out by 36 Å, changed the mean-field temperature by a median 1%. It changed those stiffnesses and magnon speeds that we would give as values by a median 3%, and one in ten by over 14%, and it reversed the order's stability against small turns in 9 of the metals.", "The remaining notes are on the crystal's structure and ground state.", "The magnetic order is undecided, since a rougher run with opposed spins, which are slight within the atomic spheres, ended near or below parallel spins and wasn't followed up.", "The ground state's Fermi level lies about 0.2 eV below a gap of about 5.2 eV, with 1 hole between them for every 15 atoms."]}, "run_times": {"this_property": ["r²SCAN single point (15 atoms, 72 k-points, spin-polarised, light settings): 16 s on 4 vCPUs (Intel Xeon).", "r²SCAN single point with exchange couplings (15 atoms, 448 k-points, spin-polarised): 8.6 min on 16 vCPUs (Intel Xeon).", "UppASD, classical Heisenberg Monte Carlo temperature scan with the model's ground state and spin waves (11 spins and 13,170 couplings per cell, supercells of some thousands of spins): 11 min on 2 vCPUs (Intel Xeon).", "Together these used 2.7 vCPU-hours."]}}